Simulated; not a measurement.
{"formula": "Hf2CuGa3", "space_group": "Cm", "property": "plasma frequency and Fermi velocity", "method": {"name": "r²SCAN", "program": "The DFT code and BoltzTraP2 26.3.1", "known_error": "In our tests on 28 metals, its plasma frequencies missed the measured ones by 13% in the median and were mostly too high, most of all in the magnets Fe and FeSn, at 1.7 and 2.6 times the measured."}, "notes": ["BoltzTraP2 interpolated the bands from 1574 irreducible k-points. The sums over the Fermi surface are at 300 K, without spin–orbit coupling. The plasma frequency is Drude's, unscreened. All electrons are taken to have one mean free path λ, which isn't calculated. Correlations that make electrons heavier are left out."], "caution": "The crystal's structure or ground state is in some doubt; see the notes after the results.", "structure": {"cell": {"a": 9.849, "b": 4.072, "c": 6.477, "beta": 130.9}, "sites": [["Hf", "2a", 0, 0, 0], ["Hf", "2a", 0.0971, 0, 0.6017], ["Cu", "2a", 0.3816, 0, 0.1953], ["Ga", "2a", 0.388, 0, 0.5972], ["Ga", "2a", 0.6946, 0, 0.4135], ["Ga", "2a", 0.7198, 0, 0.0149]], "relaxed_in": "r²SCAN", "starting_structure": "a calculated one from the Materials Project"}, "values": {"plasma_frequency_eV": 3.69, "rms_fermi_velocity_1e5_m_per_s": 5.04, "resistivity_times_mean_free_path_1e-16_ohm_m2": 18.8, "lowest_plasma_frequency_eV": 3.04, "highest_plasma_frequency_eV": 4.36, "resistivity_times_mean_free_path_along_best_axis_1e-16_ohm_m2": 14.1, "resistivity_times_mean_free_path_along_worst_axis_1e-16_ohm_m2": 25.4}, "ground_state": {"method": "r²SCAN", "program": "dft", "energy_above_hull_meV_per_atom": 0, "magnetic_order": "none"}, "notes_on_the_results": {"notes": ["The plasma frequency is 4.36 eV at 2° from c, 3.54 at 2° from the normal to the bc plane and 3.04 along b, with a root mean square of 3.69. On their own k-mesh, these sums have 0.33 states per eV and atom at the Fermi level.", "The resistivity times λ is 14.1 × 10⁻¹⁶ Ω m² along c, 20.4 normal to the bc plane and 25.4 along b, with a harmonic mean of 18.8.", "The remaining notes are on the crystal's structure and ground state.", "Learned potentials relaxed some other structures of this formula and put them higher, and DFT didn't calculate them, so one may still be lower."]}, "run_times": {"this_property": ["r²SCAN single point with band energies (6 atoms, 480 k-points, bands at 205 k-points): 31 s on 4 vCPUs (AMD EPYC).", "r²SCAN single point with band energies, 4 runs (6 atoms, 480 k-points): from 14 s (bands at 320 k-points) to 35 s (bands at 1,574 k-points) on 16 vCPUs (AMD EPYC), summing to 80 s.", "BoltzTraP2, band interpolation and Boltzmann transport, 3 runs (6 atoms, 5 bands): from 4 s (205 irreducible k-points) to 10 s (1,574 irreducible k-points) on 4 vCPUs (Intel Xeon), summing to 19 s.", "Together these used 25 vCPU-minutes."]}}